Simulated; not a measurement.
{"formula": "CdSe2", "space_group": "Pa-3", "property": "large polarons", "method": {"name": "r²SCAN+rVV10, by Fröhlich's model and Feynman's solution of it, from the band masses, the Born charges and the vibrations at Γ, with the response to a field in r²SCAN", "program": "dft", "known_error": "In our tests on six simple semiconductors and halides, the electrons' coupling lay within 20% of the value that follows from measurements in five (listed by Devreese, arXiv:cond-mat/0004497) and was half of it in CuCl (whose measured phonon we took from memory), and holes, edges of d or f bands and compounds of Pb, Bi or Po weren't tested."}, "notes": ["Spin–orbit coupling is left out. Where an edge is made of the levels of Se, other than s levels, it can change that carrier's mass severalfold, and the other values change with the mass.", "Masses are in electron masses, at the polar phonons' energy from each band edge, and α is the Fröhlich coupling. The model leaves out short-range forces, which can trap a carrier whatever its α.", "Here k is in the reciprocal vectors of the cell that is given."], "caution": "Some of these results are doubtful; see the notes after them.", "structure": {"cell": {"a": 6.639}, "sites": [["Cd", "4a", 0, 0, 0], ["Se", "8c", 0.397, 0.397, 0.397]], "relaxed_in": "r²SCAN+rVV10", "starting_structure": "a calculated one from the Materials Project"}, "values": {"electron_frohlich_coupling": 0.885, "electron_polaron_binding_meV": 16, "electron_polaron_mass_m_e": 0.53, "hole_frohlich_coupling": 1.01, "hole_polaron_binding_meV": 19, "hole_polaron_mass_m_e": 0.6, "mean_longitudinal_polar_phonon_meV": 18}, "ground_state": {"method": "r²SCAN+rVV10", "program": "dft", "energy_above_hull_meV_per_atom": 18, "magnetic_order": "none"}, "notes_on_the_results": {"notes": ["ε∞ is 8.88 and ε₀ is 15.5, and 1/ε∞ − 1/ε₀, as a mean over directions, is 0.0480. The longitudinal polar modes that screen most lie between 16 and 21 meV.", "Electrons, at a point near k = (0.18, 0.18, 0.18): the conductivity mass is 0.45, and α uses ⟨√m⟩² = 0.45. Summed over the polar modes, α is 0.89, and with a mean phonon of 18 meV the length √(ħ/2mω) is 21.4 Å. The polaron is bound by 16.4 meV, and its mass is 0.53.", "Holes, at Γ: the conductivity mass is 0.49, and α uses ⟨√m⟩² = 0.59, over 2 bands. Summed over the polar modes, α is 1.01, and with a mean phonon of 18 meV the length √(ħ/2mω) is 18.8 Å. The polaron is bound by 18.8 meV, and its mass is 0.60. With the band's anisotropy, the coupling is taken to add to the polaron's mass as α = 1.12 would in a round band. By direction and band, the masses run from about 0.21 to 3.9 or more, so one mass stands for them only roughly.", "With so narrow a calculated gap, ε∞ and a light band's mass can be far off, and the polarons' values with them.", "The remaining notes are on the crystal's structure and ground state.", "At its size, the gap in r²SCAN+rVV10 is typically 20 to 40% too narrow, by our tests, and can be under half the real one."]}, "run_times": {"this_property": ["r²SCAN+rVV10 finite-difference Γ-point phonons with their ground state (12 atoms, 5×5×5 k-mesh): 3.4 min on 4 vCPUs (Intel Xeon 6975P-C).", "r²SCAN DFPT permittivity and Born charges with their ground state (12 atoms, 5×5×5 k-mesh, further k-points of its own for the field's response): 85 s on 4 vCPUs (Intel Xeon 6975P-C).", "r²SCAN+rVV10 single point with band energies, 2 runs (12 atoms, 32 k-points): 24 s (bands at 56 k-points) and 64 s (bands at 133 k-points) on 4 vCPUs (Intel Xeon 6975P-C).", "Together these used 25 vCPU-minutes."]}}